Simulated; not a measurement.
{"what": "the Si 2p, Hf 4f and O 1s XPS lines at a defect", "defect": "a vacancy of O", "place": "0.7 Å into the amorphous SiO₂ from interface 2, orthorhombic Hf₀.₅Zr₀.₅O₂(100) over amorphous SiO₂", "stack": "orthorhombic Hf₀.₅Zr₀.₅O₂(100) on amorphous SiO₂", "series": ["XPS lines: the O vacancy in a stack of orthorhombic Hf₀.₅Zr₀.₅O₂(100) on amorphous SiO₂, by its depth at interface 2, orthorhombic Hf₀.₅Zr₀.₅O₂(100) over amorphous SiO₂"], "model": "The clean cell has 261 atoms and is 11.3 × 11.3 Å in the plane. It repeats 13 Å of orthorhombic Hf₀.₅Zr₀.₅O₂ and 13 Å of amorphous SiO₂, with no vacuum. The periodic stack has 13 Å of orthorhombic Hf₀.₅Zr₀.₅O₂(100), at its own lattice, and 13 Å of amorphous SiO₂, with two abrupt interfaces and no hydrogen. The crystal's longest axis is normal to the interfaces, so it is polarised along them, and not across them. The glass was melted and quenched between the crystal's faces, with springs to keep the crystal whole, on the learned potential NEP89, and then annealed on the learned potential PET-MAD, while a restraint kept the layers from polarising along the normal. This one was chosen from 8 that r²SCAN relaxed, by their energies, gaps, built-in fields and odd coordinations. It was made with Hf, of which Zr then replaced half, in an ordered pattern. r²SCAN aged it by keeping whichever of 252 local disturbances lowered it, and relaxed its atoms and its period. It is one model of many possible local structures.", "method": "XPS binding energies by ΔSCF in VASP 6.6.1, with plane waves to 420 eV and PAW potentials, in the screened hybrid HSE06, the meta-GGA r²SCAN and the GGA PBEsol, each self-consistent. A binding energy is the total energy with one core electron taken from one atom, less the ground state's, with the atoms held. The valence electrons relax about the hole. The hole is spherical and has no spin, and the other core electrons are frozen, so there are no multiplets, spin–orbit splittings, satellites or widths. The structures were relaxed beforehand in our DFT code's HSE06. The runs have the one k-point (¼, ¼, ¼). The electron leaves the cell, and the hole's periodic images are removed by this study's own solution of Komsa and Pasquarello's model, with the layers' calculated optical permittivities. That leaves a lone hole at its nearest interface, with the thick layer on each side going on for ever, and with any layer of under 8.5 Å between them as it is. No layer has free carriers. The defect has the lowest form that a search found near its site, from starts that were built by rule or proposed by learned potentials. It's named as it was built, and its bonds show what it became. Only a few of the added and near atoms have a hole. Most near ones were picked for a bond to an added atom or for the largest change of their potential in our DFT code, so they aren't typical. Each charge has the spin that a search for lower electronic states found in our DFT code, and keeps it with the hole. Of the charges that stayed at the defect, those given are up to three that HSE06 has lowest as the Fermi level crosses the gap of orthorhombic Hf₀.₅Zr₀.₅O₂, with the one at its top, and the neutral one of a bare O vacancy. None under −4 was tried, and those over +4 only for some impurities and added protons. The defect's own images are removed by that model too, with static permittivities, and its cell is lined up with the clean stack at the far atoms. The PAW files are Hf_sv_GW, O, Si_GW and Zr_sv. VASP's warning from BRMIX comes once, as a charged cell's run starts from neutral atoms' densities, and is harmless there. Where mixing didn't settle, a run went on by direct minimisation, and any error from FEXCP is that first try's.", "known_errors": "Against measurements, this study's HSE06 values (r²SCAN's at metals) were off on average by 0.32 eV (28.4%) in 55 shifts of atoms at interfaces or defects (with the right sign in 50 of the 51 of 0.3 eV or more), 0.33 eV (12.1%) in 16 shifts between layers (with the right sign in 16 of the 16 of 0.3 eV or more) and 0.42 eV (42% of a typical shift of 1 eV) in 38 lines counted from another element's or from a metal's Fermi level. Our marks are 25% with nine right signs in ten for each of the first two groups, and 0.5 eV for the third. By those, the first misses. Without GeO₂'s values, whose miss led us to change Ge's PAW file, the first group was 0.29 eV (26.6%) off, and the first misses. 49 more measured values have no calculated one. A measured peak's assignment to a bonding is itself often inferred, and some were measured on another shell, as Ga's and Ge's 3d. Of the shifts in the first two groups, Si's 36 were 0.20 eV (10.8%) off; O's 12 were 0.50 eV (32.1%) off. As a test of the frozen core, HSE06's shifts between gas molecules were set against all-electron ΔSCF in PySCF: Si 2p was, on average over 5 shifts, 0.26 eV (12%) too large; Hf 4f was, on average over 3 shifts, 0.29 eV (21%) too large; O 1s was, on average over 15 shifts, 0.02 eV (1%) off. In r²SCAN, a cell of twice the area moved six shifts in three clean stacks by up to 0.04 eV (4% of a shift of 1 eV), and a 4 × 4 mesh of k-points by up to 0.01. A shift between two layers includes this model's interface dipole. Its error can only be judged from the band offsets, which have the functional's own error too. Over this study's defects the size checks average 0.02, 0.03 and 0.07 eV at charges 0, ±1 and ±2 (about 9, 3 and 6% of the initial-state changes), though far-reaching forms have none. At ±3 and ±4, where few have one, the correction for the defect's images averages 0.4 eV (25%). No higher charge has one, so those are the least sure. ", "notes": ["With the defect in charge +2, O143 lies 1.8 Å from its own site in the clean stack.", "With the defect in charge 0, Si153 lies 1.7 Å from its own site in the clean stack."], "conventions": "A shift is positive where the binding energy is higher, and counts from a layer's mean line in the clean stack: Si 2p from that of the amorphous SiO₂ and Hf 4f and O 1s from that of the orthorhombic Hf₀.₅Zr₀.₅O₂. A mean line is that of the layer's regular inner atoms, with their mean initial state and the mean screening of up to three of them. A shift's initial-state part is that of the core's Kohn–Sham level in the ground state, and its final-state part is the rest, which comes from how the hole is screened. Each binding energy is calculated as a difference from the same line in a gas, and put on an absolute scale by the measured Si 2p at 107.3 eV in SiH₄ (as given in Ozaki, arXiv:1607.05544, 2016) and O 1s at 539.9 eV in H₂O (as given in Huang, J. Chem. Theory Comput., 20, 7990, 2024). A shift uses no measured value. The valence edge of orthorhombic Hf₀.₅Zr₀.₅O₂ is its bulk's, at the layer's middle in the clean stack, in each functional's own bands, and a crystal's includes spin–orbit coupling. Its distance from this cell's last filled level is our DFT code's, with r²SCAN's for PBEsol. A measurement from the Fermi level is higher by that level's height over the edge. An IAO charge is an atom's charge in our DFT code's intrinsic atomic orbitals, in HSE06, without the hole. Atoms keep their numbers in the clean stack. A depth counts from the plane that divides two layers, which an interface's own atoms can lie on either side of. Interface 1 is orthorhombic Hf₀.₅Zr₀.₅O₂(100) under amorphous SiO₂. Interface 2 is orthorhombic Hf₀.₅Zr₀.₅O₂(100) over amorphous SiO₂. Added atoms follow the last. A change is an atom's binding energy with the defect, less its own in the clean stack. Places in Å count from the defect's centre, with z across the layers. A size check is what a cell of twice the area, relaxed again, would add to a line's initial-state part, going by the potential at that atom in our DFT code's HSE06. The values don't include it.", "mean_lines_of_the_clean_stack": [{"line": "Hf 4f", "layer": "orthorhombic Hf₀.₅Zr₀.₅O₂", "inner_atoms": 15, "of_which_a_hole_counts_in_the_mean": 3, "shift_eV": "the zero", "Hf 4f binding energy from the valence edge of orthorhombic Hf₀.₅Zr₀.₅O₂, less that of gaseous HfF₄ from the vacuum, eV": {"HSE06": -11.66, "r²SCAN": -10.88, "PBEsol": -10.62}, "standard_deviation_of_their_initial_state_shifts_in_PBEsol_eV": 0.1, "slope_of_the_layer's_initial_state_shifts_along_z_in_PBEsol_eV_per_nm": 0.14, "part of the line that is screening by the other layers, in the continuum model, eV": 0.06}, {"line": "O 1s", "layer": "orthorhombic Hf₀.₅Zr₀.₅O₂", "inner_atoms": 46, "of_which_a_hole_counts_in_the_mean": 3, "shift_eV": "the zero", "O 1s binding energy from the valence edge of orthorhombic Hf₀.₅Zr₀.₅O₂, eV": {"HSE06": 527.29, "r²SCAN": 527.99, "PBEsol": 528.4}, "standard_deviation_of_their_initial_state_shifts_in_PBEsol_eV": 0.2, "slope_of_the_layer's_initial_state_shifts_along_z_in_PBEsol_eV_per_nm": 0.14, "part of the line that is screening by the other layers, in the continuum model, eV": 0.05}, {"line": "Si 2p", "layer": "amorphous SiO₂", "inner_atoms": 22, "of_which_a_hole_counts_in_the_mean": 3, "shift_eV": "the zero", "Si 2p binding energy from the valence edge of orthorhombic Hf₀.₅Zr₀.₅O₂, eV": {"HSE06": 100.08, "r²SCAN": 100.8, "PBEsol": 100.9}, "standard_deviation_of_their_initial_state_shifts_in_PBEsol_eV": 0.19, "slope_of_the_layer's_initial_state_shifts_along_z_in_PBEsol_eV_per_nm": -0.28, "part of the line that is screening by the other layers, in the continuum model, eV": -0.11}, {"line": "O 1s", "layer": "amorphous SiO₂", "inner_atoms": 40, "of_which_a_hole_counts_in_the_mean": 3, "shift_eV": {"HSE06": 1.84, "r²SCAN": 1.93, "PBEsol": 1.84}, "O 1s binding energy from the valence edge of orthorhombic Hf₀.₅Zr₀.₅O₂, eV": {"HSE06": 529.13, "r²SCAN": 529.92, "PBEsol": 530.24}, "standard_deviation_of_their_initial_state_shifts_in_PBEsol_eV": 0.16, "slope_of_the_layer's_initial_state_shifts_along_z_in_PBEsol_eV_per_nm": -0.28, "part of the line that is screening by the other layers, in the continuum model, eV": -0.11}], "the_same_atoms_in_the_clean_stack": [{"atom": "Si153", "place": "1.2 Å into the amorphous SiO₂ from interface 2", "bonds_angstrom": {"O230": 1.614, "O257": 1.628, "O195": 1.638, "O216": 1.641}, "iao_charge": 1.76, "Si 2p shift, eV": {"HSE06": -1.03, "r²SCAN": -1.04, "PBEsol": -1.03}, "parts_of_PBEsol's_shift_eV": {"initial_state": -0.54, "final_state": -0.49}}, {"atom": "Hf9", "place": "1.1 Å into the orthorhombic Hf₀.₅Zr₀.₅O₂ from interface 2", "bonds_angstrom": {"O123": 2.067, "O248": 2.084, "O230": 2.122, "O102": 2.192, "O188": 2.239, "O139": 2.312, "O112": 2.353, "O91": 2.508}, "iao_charge": 1.64, "Hf 4f shift, eV": {"HSE06": 0.41, "r²SCAN": 0.39, "PBEsol": 0.37}, "parts_of_PBEsol's_shift_eV": {"initial_state": 0.27, "final_state": 0.1}}, {"atom": "O143", "place": "0.4 Å into the amorphous SiO₂ from interface 2", "bonds_angstrom": {"Si151": 1.668, "Hf10": 2.067, "Zr4": 2.251}, "bond_angles_degrees": [92, 104, 163], "iao_charge": -0.81, "O 1s shift, eV": {"HSE06": 0.71, "r²SCAN": 0.75, "PBEsol": 0.72}, "parts_of_PBEsol's_shift_eV": {"initial_state": 0.12, "final_state": 0.6}}], "with_the_defect": [{"charge": "+2", "net_spin_moment_mu_B": 0, "place": "0.7 Å into the amorphous SiO₂ from interface 2", "new_bonds_angstrom": {"O143–Si153": 1.61}, "broken_bonds_angstrom": {"Zr4–O143": 4.13, "Hf10–O143": 3.54}, "atoms_with_a_hole": [{"atom": "Si153", "which": "2.9 Å from the defect's centre", "place": "1.6 Å into the amorphous SiO₂ from interface 2", "bonds_angstrom": {"O257": 1.592, "O143": 1.607, "O195": 1.614, "O216": 1.634}, "iao_charge": 1.8, "Si 2p shift, eV": {"HSE06": -0.27, "r²SCAN": -0.31, "PBEsol": -0.34}, "parts_of_PBEsol's_shift_eV": {"initial_state": -0.01, "final_state": -0.33}, "change_eV": {"HSE06": 0.76, "r²SCAN": 0.73, "PBEsol": 0.69}, "parts_of_PBEsol's_change_eV": {"initial_state": 0.54, "final_state": 0.15}, "size_check_eV": -0.06}, {"atom": "Hf9", "which": "2.5 Å from the defect's centre", "place": "1.4 Å into the orthorhombic Hf₀.₅Zr₀.₅O₂ from interface 2", "bonds_angstrom": {"O123": 2.035, "O248": 2.111, "O112": 2.125, "O102": 2.137, "O91": 2.138, "O188": 2.225, "O139": 2.293}, "iao_charge": 1.6, "Hf 4f shift, eV": {"HSE06": 0.72, "r²SCAN": 0.69, "PBEsol": 0.64}, "parts_of_PBEsol's_shift_eV": {"initial_state": 0.55, "final_state": 0.09}, "change_eV": {"HSE06": 0.32, "r²SCAN": 0.29, "PBEsol": 0.27}, "parts_of_PBEsol's_change_eV": {"initial_state": 0.28, "final_state": -0.01}, "size_check_eV": -0.08}, {"atom": "O143", "which": "4.4 Å from the defect's centre", "place": "2.0 Å into the amorphous SiO₂ from interface 2", "bonds_angstrom": {"Si151": 1.604, "Si153": 1.607}, "bond_angles_degrees": [131], "iao_charge": -0.92, "O 1s shift, eV": {"HSE06": 1.56, "r²SCAN": 1.62, "PBEsol": 1.51}, "parts_of_PBEsol's_shift_eV": {"initial_state": 0.02, "final_state": 1.49}, "change_eV": {"HSE06": 0.86, "r²SCAN": 0.87, "PBEsol": 0.79}, "parts_of_PBEsol's_change_eV": {"initial_state": -0.1, "final_state": 0.89}, "size_check_eV": -0.11}], "near_atoms_angstrom": {"O139": [1.78, -0.67, 0.94], "O257": [-0.97, -1.6, -1.44], "Hf9": [0.91, 1.12, 2.08], "O123": [-0.8, 0.09, 2.49], "O248": [-0.25, 2.47, 0.95], "Si153": [0.0, -2.75, -0.9], "O216": [0.01, -2.83, 0.73], "Si158": [2.92, 0.18, 0.14], "O203": [-2.31, -1.53, 1.02], "O188": [2.4, 1.68, 0.53], "Si170": [-1.63, 2.7, 0.1], "O142": [-1.54, 2.37, -1.46], "O195": [1.48, -2.47, -1.47], "Zr5": [-2.76, 0.21, 1.96], "O252": [3.18, -0.49, -1.28], "O249": [-2.84, 1.86, 0.79], "Si163": [-2.27, -1.61, -2.4], "O143": [-0.71, -4.13, -1.33]}, "PBEsol's initial-state changes of the near atoms' lines, with no hole, eV": {"O139 1s": 0.63, "O257 1s": 0.44, "Hf9 4f": 0.28, "O123 1s": 0.47, "O248 1s": 0.72, "Si153 2p": 0.54, "O216 1s": 0.72, "Si158 2p": 0.65, "O203 1s": 0.29, "O188 1s": 0.61, "Si170 2p": 0.48, "O142 1s": 0.53, "O195 1s": 0.69, "Zr5 3d": 0.33, "O252 1s": 0.49, "O249 1s": 0.45, "Si163 2p": 0.38}}, {"charge": "0", "net_spin_moment_mu_B": 0, "place": "0.7 Å into the amorphous SiO₂ from interface 2", "new_bonds_angstrom": {"Si151–Si153": 2.34}, "broken_bonds_angstrom": {"O143–Si151": 2.61}, "atoms_with_a_hole": [{"atom": "Si153", "which": "3.3 Å from the defect's centre", "place": "1.6 Å into the amorphous SiO₂ from interface 2", "bonds_angstrom": {"O257": 1.609, "O216": 1.64, "O195": 1.649, "Si151": 2.341}, "iao_charge": 1.36, "Si 2p shift, eV": {"HSE06": -1.69, "r²SCAN": -1.74, "PBEsol": -1.61}, "parts_of_PBEsol's_shift_eV": {"initial_state": -0.85, "final_state": -0.76}, "change_eV": {"HSE06": -0.66, "r²SCAN": -0.7, "PBEsol": -0.58}, "parts_of_PBEsol's_change_eV": {"initial_state": -0.31, "final_state": -0.27}, "size_check_eV": -0.07}, {"atom": "Hf9", "which": "2.5 Å from the defect's centre", "place": "1.4 Å into the orthorhombic Hf₀.₅Zr₀.₅O₂ from interface 2", "bonds_angstrom": {"O123": 2.036, "O248": 2.039, "O112": 2.119, "O91": 2.141, "O102": 2.195, "O139": 2.238, "O188": 2.284}, "iao_charge": 1.59, "Hf 4f shift, eV": {"HSE06": 0.21, "r²SCAN": 0.2, "PBEsol": 0.18}, "parts_of_PBEsol's_shift_eV": {"initial_state": 0.07, "final_state": 0.11}, "change_eV": {"HSE06": -0.2, "r²SCAN": -0.2, "PBEsol": -0.18}, "parts_of_PBEsol's_change_eV": {"initial_state": -0.2, "final_state": 0.02}, "size_check_eV": 0.0}, {"atom": "O143", "which": "5.1 Å from the defect's centre", "place": "0.1 Å into the orthorhombic Hf₀.₅Zr₀.₅O₂ from interface 2", "bonds_angstrom": {"Zr4": 1.891, "Hf10": 1.938}, "bond_angles_degrees": [124], "iao_charge": -0.66, "O 1s shift, eV": {"HSE06": -1.07, "r²SCAN": -0.99, "PBEsol": -0.9}, "parts_of_PBEsol's_shift_eV": {"initial_state": -0.96, "final_state": 0.06}, "change_eV": {"HSE06": -1.78, "r²SCAN": -1.74, "PBEsol": -1.63}, "parts_of_PBEsol's_change_eV": {"initial_state": -1.08, "final_state": -0.55}, "size_check_eV": -0.13}], "near_atoms_angstrom": {"O139": [1.82, -0.58, 0.94], "O248": [-0.24, 2.31, 0.85], "Hf9": [0.91, 1.13, 2.05], "O123": [-0.78, 0.07, 2.48], "O216": [0.14, -2.66, 0.66], "O203": [-2.3, -1.57, 0.94], "Si158": [2.96, 0.23, 0.12], "O188": [2.47, 1.74, 0.5], "Si170": [-1.62, 2.62, 0.06], "O195": [1.38, -2.36, -1.64], "O131": [-1.42, -0.72, -2.92], "Si153": [0.2, -3.22, -0.88], "O142": [-1.58, 2.52, -1.53], "Zr5": [-2.73, 0.13, 1.94], "O257": [-1.25, -2.82, -1.45], "O249": [-2.83, 1.77, 0.75], "O252": [3.19, -0.47, -1.3], "O143": [-1.04, -4.91, 0.82]}, "PBEsol's initial-state changes of the near atoms' lines, with no hole, eV": {"O139 1s": 0.22, "O248 1s": 0.0, "Hf9 4f": -0.2, "O123 1s": 0.08, "O216 1s": -0.18, "O203 1s": -0.18, "Si158 2p": 0.27, "O188 1s": 0.13, "Si170 2p": -0.15, "O195 1s": 0.1, "O131 1s": -0.03, "Si153 2p": -0.31, "O142 1s": -0.02, "Zr5 3d": 0.01, "O257 1s": -0.23, "O249 1s": -0.02, "O252 1s": 0.15}}], "agreement_of_the_functionals_on_the_changes": {"margin": 0.1, "all methods": {"on_each_atom's_sign": {"agree": 6, "disagree": 0}, "on_each_pair's_order": {"agree": 14, "disagree": 0, "too_close_to_tell": 1}}, "r²SCAN against HSE06": {"on_each_atom's_sign": {"agree": 6, "disagree": 0}, "on_each_pair's_order": {"agree": 14, "disagree": 0, "too_close_to_tell": 1}, "mean_difference": -0.00833, "mean_absolute_difference_as_percent_of_the_mean_size": 3.3, "mean_absolute_difference_in_changes_between_atoms_as_percent_of_their_mean_size": 3.1}, "PBEsol against HSE06": {"on_each_atom's_sign": {"agree": 6, "disagree": 0}, "on_each_pair's_order": {"agree": 14, "disagree": 0, "too_close_to_tell": 1}, "mean_difference": 0.01, "mean_absolute_difference_as_percent_of_the_mean_size": 9.6, "mean_absolute_difference_in_changes_between_atoms_as_percent_of_their_mean_size": 9.0}}, "median minutes for one hole on 32 CPUs, with each functional starting from the last one's orbitals": {"PBEsol": 7.4, "r²SCAN": 7.0, "HSE06": 40.0}, "run_times": ["single points of the ground state in VASP, in PBEsol, then r²SCAN, then HSE06, 3 runs (260 to 261 atoms): 5,010 to 6,824 s each on 32 vCPUs (AMD EPYC).", "single points with a core hole in VASP, in PBEsol, then r²SCAN, then HSE06, 21 runs (260 to 261 atoms): 2,379 to 5,198 s each on 32 vCPUs (AMD EPYC, Intel Xeon)."]}